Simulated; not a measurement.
{"formula": "BaLaAlO4", "space_group": "P2_12_12_1", "property": "thermal expansion", "method": {"name": "the quasi-harmonic approximation to first order (Grüneisen's relation), by finite displacements in r²SCAN", "program": "The DFT code for the forces and stresses, with our own scripts for the phonons and their sums", "known_error": "In our test of r²SCAN on 31 insulators without moments, mostly simple and all bonded in three dimensions, the mean coefficient near 300 K was typically 9% from the measured one, and nine in ten were within 20%, while the seven whose axes were compared, all uniaxial, were typically 1 × 10⁻⁶/K off along an axis and 4 at worst, which a crystal that expands more may exceed."}, "notes": ["The phonons are frozen waves at 2 special wavevectors, in supercells of up to 56 atoms, with the crystal pulled and pushed by up to 0.8%.", "The modes and the stiffness are kept as at 0 K, so above 300 K a real crystal's coefficient usually rises further than these do.", "The full quasi-harmonic approximation, which lets the crystal soften as it swells, tends to overshoot in insulators. Here the full approximation takes each frequency as a straight line in the strain. In our test on seven cubic crystals, a fifth to a third of its rise over the first-order value came from that simplification.", "The listed modes are at the volume of 0 K, and their Grüneisen parameters are for pressure from all sides. A single mode's is less sure than a group's, above all at a low frequency.", "Left out are defects, melting and other changes of phase, and any anharmonicity beyond the modes' shift with strain.", "A mean coefficient is over the directions, and at one temperature unless a range is named. The bulk moduli are Reuss's bound. Those at 0 and 300 K are the static lattice's at those temperatures' volumes, so they have only the softening that comes from swelling. The modes are grouped by frequency, and their Grüneisen parameters are weighted by heat capacity. Those, the thermal pressures and any compliances are at the volume of 0 K with zero-point motion, and the mean coefficient is the thermal pressure over three times the modulus there.", "Wavevectors q are in the reciprocal axes of the conventional cell.", "The remaining notes are on the crystal's structure and ground state.", "The gap in r²SCAN is typically 20 to 30% too narrow, by our tests."], "caution": "Some of these results are doubtful; see the notes after them.", "values": {"mean_linear_expansion_at_300_K_1e-6_per_K": 10.7, "expansion_by_axis_at_300_K_1e-6_per_K": {"a": 8.7, "b": 13.6, "c": 9.8}, "thermal_pressure_by_axis_at_300_K_MPa_per_K": {"a": 3.2, "b": 3.8, "c": 3.6}, "compliances_at_0_K_per_TPa": {"S11": 6.0, "S22": 6.63, "S33": 6.73, "S12": -1.14, "S13": -1.73, "S23": -2.25}, "mean_linear_expansion_by_temperature_1e-6_per_K": {"100 K": 6.9, "200 K": 9.6, "300 K": 10.7, "400 K": 11.3, "500 K": 11.6, "700 K": 12.0, "1000 K": 12.1, "1300 K": null}, "mean_linear_expansion_from_300_to_1000_K_1e-6_per_K": 11.8, "fully_quasi_harmonic_expansion_at_300_K_1e-6_per_K": 11.4, "mean_gruneisen_parameter_at_300_K": 1.61, "mean_frequency_by_third_of_the_modes_cm-1": {"lowest": 107, "middle": 252, "highest": 601}, "gruneisen_parameter_by_third_of_the_modes": {"lowest": 2.2, "middle": 1.4, "highest": 0.7}, "part_of_mean_expansion_by_third_of_the_modes_1e-6_per_K": {"lowest": 6.1, "middle": 3.6, "highest": 1.0}, "thermal_pressure_at_300_K_MPa_per_K": 3.5, "zero_point_swelling_percent_of_volume": 0.63, "volume_at_300_K_Å3_per_atom": 15.14, "density_at_300_K_g_per_cm3": 5.75, "static_bulk_modulus_GPa": 113, "bulk_modulus_at_0_K_GPa": 110, "bulk_modulus_at_300_K_GPa": 107, "heat_capacity_at_constant_pressure_at_300_K_J_per_K_mol_atoms": 20.2, "specific_heat_at_300_K_J_per_g_K": 0.384, "calculated_wavevectors": [{"at": "q = (0, 0, 1/2)", "percent_of_zone": 50.0, "modes_as_cm-1_and_gruneisen_parameter": [[47, 2.0], [47, 2.0], [50, 1.9], [50, 1.9], [76, 1.9], [76, 1.9], [86, 2.7], [86, 2.7], [87, 2.5], [87, 2.5], [91, 2.2], [91, 2.2], [101, 2.9], [101, 2.9], [109, 2.1], [109, 2.1], [114, 2.1], [114, 2.1], [122, 2.4], [122, 2.4], [131, 1.5], [131, 1.5], [143, 3.4], [143, 3.4], [151, 1.6], [151, 1.6], [160, 2.9], [160, 2.9], [167, 1.9], [167, 1.9], [175, 1.83], [175, 1.83], [182, 1.99], [182, 1.99], [198, 1.68], [198, 1.68], [210, 1.71], [210, 1.71], [218, 1.57], [218, 1.57], [229, 1.6], [229, 1.6], [235, 1.55], [235, 1.55], [262, 1.4], [262, 1.4], [274, 1.21], [274, 1.21], [303, 1.13], [303, 1.13], [322, 0.67], [322, 0.67], [344, 0.73], [344, 0.73], [371, 0.74], [371, 0.74], [395, 0.4], [395, 0.4], [412, 0.37], [412, 0.37], [434, 0.46], [434, 0.46], [447, 0.56], [447, 0.56], [455, 0.49], [455, 0.49], [488, 0.69], [488, 0.69], [676, 1.01], [676, 1.01], [680, 1.05], [680, 1.05], [692, 0.97], [692, 0.97], [705, 0.95], [705, 0.95], [724, 0.81], [724, 0.81], [752, 0.85], [752, 0.85], [755, 0.99], [755, 0.99], [795, 0.89], [795, 0.89]]}, {"at": "q = (1/2, 0, 1/2)", "percent_of_zone": 50.0, "modes_as_cm-1_and_gruneisen_parameter": [[62, 1.9], [62, 1.9], [73, 2.6], [73, 2.6], [76, 2.5], [76, 2.5], [80, 2.2], [80, 2.2], [87, 1.7], [87, 1.7], [91, 2.4], [91, 2.4], [102, 2.5], [102, 2.5], [107, 1.6], [107, 1.6], [120, 1.6], [120, 1.6], [131, 2.2], [131, 2.2], [139, 2.5], [139, 2.5], [141, 2.9], [141, 2.9], [146, 2.3], [146, 2.3], [180, 2.15], [180, 2.15], [183, 2.0], [183, 2.0], [188, 2.67], [188, 2.67], [196, 2.28], [196, 2.28], [207, 1.7], [207, 1.7], [216, 1.67], [216, 1.67], [221, 1.45], [221, 1.45], [236, 1.06], [236, 1.06], [255, 1.2], [255, 1.2], [256, 1.34], [256, 1.34], [276, 1.09], [276, 1.09], [296, 0.95], [296, 0.95], [311, 1.01], [311, 1.01], [346, 0.78], [346, 0.78], [360, 0.82], [360, 0.82], [402, 0.4], [402, 0.4], [402, 0.42], [402, 0.42], [431, 0.47], [431, 0.47], [461, 0.58], [461, 0.58], [464, 0.59], [464, 0.59], [473, 0.5], [473, 0.5], [682, 0.96], [682, 0.96], [689, 1.0], [689, 1.0], [702, 0.94], [702, 0.94], [705, 0.96], [705, 0.96], [725, 0.89], [725, 0.89], [729, 0.88], [729, 0.88], [750, 0.94], [750, 0.94], [802, 0.9], [802, 0.9]]}]}, "structure": {"cell": {"a": 5.831, "b": 7.279, "c": 9.86}, "sites": [["Ba", "4a", 0.0126, 0.0859, 0.419], ["La", "4a", 0.0157, 0.2472, 0.8028], ["Al", "4a", 0.0174, 0.5271, 0.4161], ["O", "4a", 0.0053, 0.4154, 0.5753], ["O", "4a", 0.1177, 0.7496, 0.4492], ["O", "4a", 0.2414, 0.4359, 0.3159], ["O", "4a", 0.2409, 0.9874, 0.1726]], "relaxed_in": "r²SCAN", "starting_structure": "a calculated one from the Materials Project"}, "ground_state": {"method": "r²SCAN", "program": "dft", "energy_above_hull_meV_per_atom": 0, "magnetic_order": "none"}, "notes_on_the_results": {"notes": ["As a check, a set that samples the zone more coarsely (one special wavevector, in a supercell of 56 atoms) gives a mean coefficient of 10.9 × 10⁻⁶/K and a mean Grüneisen parameter of 1.64, both at 300 K. Along an axis the two sets' coefficients differ by up to 1.6 × 10⁻⁶/K. Both sets were chosen by the learned potentials PET-MAD and PET-OMat, which give 12.4 and 13.4 × 10⁻⁶/K for the mean coefficient at 300 K, on structures that the potentials relaxed and DFT didn't.", "By 1300 K its length along an axis has changed by over 1.7%, beyond which this first-order theory isn't trusted. At face value, and if the crystal stays solid, its mean coefficient is 12.2 × 10⁻⁶/K at 1300 K, which isn't counted as a result.", "In the coarser set of wavevectors, the Grüneisen parameters of the groups of modes differ by up to 0.08, and their mean frequencies by up to 1%.", "No mode at these wavevectors has a negative Grüneisen parameter.", "In DFT the crystal has no imaginary mode at the wavevectors that were calculated for these numbers, near the volume that zero-point motion gives it. It is stable throughout the zone in the learned potentials PET-MAD and PET-OMat, on structures that the potentials relaxed and DFT didn't.", "A separate calculation of its harmonic spectrum, by frozen waves, found no imaginary mode at its own wavevectors."]}, "run_times": {"this_property": ["The learned potential PET-MAD, relaxation, and quasi-harmonic phonons in supercells (28-atom unit cell): 12 min on 4 vCPUs (Intel Xeon).", "The learned potential PET-OMat, relaxation, and quasi-harmonic phonons in supercells (28-atom unit cell): 7.9 min on 4 vCPUs (Intel Xeon).", "r²SCAN single point, 58 runs (28 atoms, 72 k-points): from 35 s (525 eV cutoff) to 57 s on 4 vCPUs, summing to 44 min.", "r²SCAN single point, 378 runs (56 atoms, 12 k-points): from 11 s to 67 s (525 eV cutoff) on 16 vCPUs, summing to 2.0 h.", "Together these used 37 vCPU-hours."]}}